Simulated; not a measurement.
{"formula": "Sb2S3", "space_group": "Pnma", "property": "a dopant's or impurity's charge states, levels and formation energy", "of": {"defect": "Br on S's site", "site": ["S", "4c", 0.3759, 0.25, 0.561]}, "series": ["Guests on S's site in Sb2S3 (Pnma)", "Br on S's site in different crystals"], "results": {"r²SCAN+rVV10": {"method": {"name": "r²SCAN+rVV10 supercell at one k-point, searched from several starting structures in PBEsol, corrected for its size, and set against HSE06's band edges, with the energies of the states that are stable or nearly so from a larger supercell of 120 atoms at four k-points", "program": "VASP 6.6.1 for the supercells and the alignment of the band edges, and our DFT code for the host's permittivities, gap in HSE06 and competing phases, with our own scripts for the search, the relaxations and the size correction", "known_error": "As it's run here, 16 levels of single donors were 0.12 eV from measured ones on average, or 39% of their mean depth. It gave no value for 4 more, which may be the harder ones. The tests of the method as it's run here weren't blind: the calculation, and our rules for which values count, were refined after results on those cases had been seen, though nothing was fitted to them. With earlier builds and no larger supercell, a blind test missed our pass mark on 20 donors, whose depths were 0.15 eV from measured ones on average (75% of the mean depth). Formation energies were checked only for 8 interstitial 3d metals in Si, and were 0.43 eV (16%) from measured ones on average, and mostly too low.", "formation_energies": "They are VASP's, all raised by 0.02 eV, which is our DFT code's difference from it on single points at a charge of +1, each with its own elements. That is because VASP's PAW files here are lighter."}, "values": {"host_band_gap_in_HSE06_eV": 1.83, "stable_charges": [1, -1], "transition_levels": [{"charges": "+1/-1", "above_valence_band_eV": 1.44, "below_conduction_band_eV": 0.39}], "formation_energy_with_fermi_level_at_valence_band_top_eV": {"+1": -0.7, "-1": 2.18}, "formation_energy_with_fermi_level_in_mid_gap_eV": 0.22, "growth_for_these_energies": {"favours_the_defect": "most", "chemical_potentials_from_elements_at_0_K_eV": {"Br": -1.08, "S": -0.53}, "in_equilibrium_with": ["Br₂ gas at 1000 K and 1 bar", "elemental Sb"]}}, "bader_charges": {"method": "Bader's partition of r²SCAN+rVV10's density in our DFT code, on VASP's structures and spins, in units of e. They are usually much smaller than formal charges.", "by_the_cell's_charge": {"+1": {"guest": -0.54, "atom_that_it_replaces": -0.86, "nearest_neighbours": [{"element": "Sb", "count": 5, "mean_charge": 1.3, "in_the_perfect_crystal": 1.28}, {"element": "S", "count": 2, "mean_charge": -0.82, "in_the_perfect_crystal": -0.83}]}, "−1": {"guest": -0.55, "atom_that_it_replaces": -0.86, "nearest_neighbours": [{"element": "Sb", "count": 1, "mean_charge": 1.28, "in_the_perfect_crystal": 1.28}]}}}, "second_code": {"method": "Our DFT code repeated the stable states in r²SCAN+rVV10 as single points on VASP's structures and spins, with its own PAW files and its own energies of the elements. It then searched each for a lower electronic state, with the spin free and the atoms held. The structures, the band edges, any change in a larger supercell and any hydrogen-like estimate are taken from the first calculation, so those aren't checked.", "levels_above_valence_band": {"(+1/−1)": {"VASP_eV": 1.44, "dft_eV": 1.45, "difference_as_percent_of_the_gap": 0.6}}, "formation_energy_from_the_elements_in_mid_gap": {"VASP_eV": -0.35, "dft_eV": -0.34, "difference_as_percent": 4.6}, "search_by_charge": {"+1": "It found no state more than 0.05 eV lower.", "−1": "It found no state more than 0.05 eV lower."}}}, "HSE06": {"method": {"name": "HSE06 supercell at one k-point, with the atoms relaxed from where r²SCAN+rVV10 left them after a search in PBEsol, and corrected for its size, with r²SCAN+rVV10's changes of energy in a larger supercell of 120 atoms at four k-points", "program": "Our DFT code, after the semilocal runs in VASP 6.6.1, with our own scripts for the search, the relaxations and the size correction", "known_error": "As it's run here, 19 levels of single donors were 0.10 eV from measured ones on average, or 32% of their mean depth. It gave no value for 1 more, which may be the harder ones. The tests of the method as it's run here weren't blind: the calculation, and our rules for which values count, were refined after results on those cases had been seen, though nothing was fitted to them. With an earlier build of VASP, no larger supercell and the atoms held, a blind test missed our pass mark on 20 donors, whose depths were 0.13 eV from measured ones on average (59% of the mean depth)."}, "values": {"host_band_gap_eV": 1.84, "stable_charges": [1, -1], "transition_levels": [{"charges": "+1/-1", "above_valence_band_eV": 1.48, "below_conduction_band_eV": 0.36}]}}, "DD-RSH-CAM": {"method": {"name": "DD-RSH-CAM supercell at one k-point, with the atoms relaxed from where r²SCAN+rVV10 left them after a search in PBEsol, and corrected for its size, with r²SCAN+rVV10's changes of energy in a larger supercell of 120 atoms at four k-points", "program": "Our DFT code, after the semilocal runs in VASP 6.6.1, with our own scripts for the search, the relaxations and the size correction", "known_error": "As it's run here, 20 levels of single donors were 0.15 eV from measured ones on average, or 50% of their mean depth, and mostly too deep. The tests of the method as it's run here weren't blind: the calculation, and our rules for which values count, were refined after results on those cases had been seen, though nothing was fitted to them. With an earlier build of VASP, no larger supercell and the atoms held, a blind test missed our pass mark on 17 donors, whose depths were 0.19 eV from measured ones on average (79% of the mean depth)."}, "values": {"host_band_gap_eV": 1.81, "stable_charges": [1, -1], "transition_levels": [{"charges": "+1/-1", "above_valence_band_eV": 1.47, "below_conduction_band_eV": 0.34}]}}}, "agreement": "The functionals r²SCAN+rVV10, HSE06 and DD-RSH-CAM agree that this defect can turn positive (a donor level) or negative (an acceptor level), and that it is stable at a charge of +1 and −1. A level counts here however deep it is, and needn't dope the crystal. The one level that can be compared is (+1/−1): r²SCAN+rVV10, HSE06 and DD-RSH-CAM put it 79%, 80% and 81% of the way up their gaps, and differ by 2% of the gap. These results aren't independent: the hybrids start from r²SCAN+rVV10's structures and spins, or from each other's, and try no other charge, and r²SCAN+rVV10 takes HSE06's band edges.", "formation_energy_from_the_elements_in_mid_gap": {"about": "The guest comes from its element at 0 K, and any atom that it replaces returns to its own, so no compound limits their chemical potentials. The Fermi level is in the middle of HSE06's gap, and each method has its own lowest charge there. The elements have r²SCAN's structures and magnetic orders in each method, but for weak moments and moves worth under 0.05 eV, and any change that r²SCAN found in a larger supercell is added in each. Unless it's noted otherwise, the r²SCAN and rev-vdW-DF2 values are VASP's, shifted by our DFT code's difference from it on single points in r²SCAN. The HSE06 value comes from the same code and supercells as its levels, with no dispersion forces. The rev-vdW-DF2 value comes from single points in VASP on r²SCAN's structures and spins, at each charge within 0.5 eV of the lowest in r²SCAN. HSE06's and rev-vdW-DF2's formation energies haven't been checked against measurements.", "r²SCAN+rVV10": {"program": "VASP, shifted towards our DFT code", "charge": 1, "energy_eV": -0.34}, "HSE06": {"program": "our DFT code", "charge": 1, "energy_eV": -0.37, "by_charge_with_fermi_level_at_valence_band_top_eV": {"+1": -1.29, "−1": 1.67}}, "rev-vdW-DF2": {"program": "VASP, shifted towards our DFT code", "charge": 1, "energy_eV": -0.26}, "agreement": {"on_the_sign": "they agree", "spread_eV": 0.11, "spread_as_percent_of_the_mean_size": 34}}, "explaining_quantities": {"about": "These are for the first supercell, and the charges that came out stable, except those whose energy is only an estimate. Each functional relaxes from the last one's structure, and stops once it's predicted to gain under 8 meV more (16 in r²SCAN, after its first step), so distances may be a few hundredths of an Å off its own minimum, or still the last one's. One k-point can split bonds that should be equal, by as much as 6% for a soft centre in a narrow gap, and so a splitting of that size doesn't show a real distortion. A guest's move off its site may be false too. Orbitals are Kohn–Sham ones at the supercell's one k-point, which misses the band edges, and count from that functional's own valence-band top with no correction for the cell's charge, so they aren't transition levels. The nearest atoms needn't all be bonded.", "host_band_edges_on_r²SCAN+rVV10's_structure_with_the_mean_potentials_aligned": {"r²SCAN+rVV10": {"valence_band_top_eV": 0.0, "conduction_band_bottom_eV": 1.45}, "HSE06": {"valence_band_top_eV": -0.23, "conduction_band_bottom_eV": 1.6}}, "host_static_permittivity_in_r²SCAN_principal_values": [11.1, 76.5, 126.2], "r²SCAN+rVV10": {"moments_and_shares": "within VASP's atomic spheres", "nearest_atoms_of_the_replaced_atom_Å": {"Sb": [2.54, 2.55, 3.16]}, "by_charge": {"+1": {"nearest_atoms_Å": {"Sb": [2.89, 2.92, 3.28, 3.39, 3.41], "S": [3.39, 3.52, 3.54]}, "guest_off_its_site_Å": 0.08, "largest_move_of_a_host_atom_Å": 0.35, "the_cell's_moment_μB": 0, "highest_filled_orbital": {"eV": -0.12, "percent_on_the_guest": 0}, "lowest_empty_orbital": {"eV": 1.74, "percent_on_the_guest": 2}}, "-1": {"nearest_atoms_Å": {"Sb": [2.7, 3.35, 3.35, 3.36, 3.36]}, "guest_off_its_site_Å": 0.1, "largest_move_of_a_host_atom_Å": 1.06, "the_cell's_moment_μB": 0, "highest_filled_orbital": {"eV": 0.38, "percent_on_the_guest": 4}, "lowest_empty_orbital": {"eV": 1.76, "percent_on_the_guest": 1}}}}, "HSE06": {"moments_and_shares": "Hirshfeld's and Voronoi's, in our DFT code", "nearest_atoms_of_the_replaced_atom_Å": {"Sb": [2.53, 2.53]}, "by_charge": {"+1": {"nearest_atoms_Å": {"Sb": [2.89, 2.92, 3.28, 3.4, 3.41], "S": [3.39, 3.53, 3.55]}, "guest_off_its_site_Å": 0.08, "largest_move_of_a_host_atom_Å": 0.36, "the_cell's_moment_μB": 0, "highest_filled_orbital": {"eV": -0.17, "percent_on_the_guest": 0}, "lowest_empty_orbital": {"eV": 2.2, "percent_on_the_guest": 2}}, "-1": {"nearest_atoms_Å": {"Sb": [2.67, 3.35]}, "guest_off_its_site_Å": 0.12, "largest_move_of_a_host_atom_Å": 1.1, "the_cell's_moment_μB": 0, "highest_filled_orbital": {"eV": 0.37, "percent_on_the_guest": 3}, "lowest_empty_orbital": {"eV": 2.21, "percent_on_the_guest": 0}}}}, "DD-RSH-CAM": {"moments_and_shares": "Hirshfeld's and Voronoi's, in our DFT code", "nearest_atoms_of_the_replaced_atom_Å": {"Sb": [2.53, 2.53]}, "by_charge": {"+1": {"nearest_atoms_Å": {"Sb": [2.89, 2.91, 3.29, 3.4, 3.41], "S": [3.4, 3.53, 3.55]}, "guest_off_its_site_Å": 0.08, "largest_move_of_a_host_atom_Å": 0.35, "the_cell's_moment_μB": 0, "highest_filled_orbital": {"eV": -0.19, "percent_on_the_guest": 0}, "lowest_empty_orbital": {"eV": 2.17, "percent_on_the_guest": 3}}, "-1": {"nearest_atoms_Å": {"Sb": [2.67, 3.35]}, "guest_off_its_site_Å": 0.12, "largest_move_of_a_host_atom_Å": 1.09, "the_cell's_moment_μB": 0, "highest_filled_orbital": {"eV": 0.36, "percent_on_the_guest": 3}, "lowest_empty_orbital": {"eV": 2.2, "percent_on_the_guest": 0}}}}}, "structure": {"host": {"relaxed_in": "r²SCAN+rVV10", "relaxed_by": "our DFT code", "cell": {"a": 11.467, "b": 3.841, "c": 11.223}, "sites": [["Sb", "4c", 0.029, 0.25, 0.1735], ["Sb", "4c", 0.3524, 0.25, 0.9652], ["S", "4c", 0.0497, 0.25, 0.6223], ["S", "4c", 0.2047, 0.25, 0.3092], ["S", "4c", 0.3759, 0.25, 0.561]], "starting_structure": "a calculated one from the Materials Project"}, "defect_in_r²SCAN+rVV10": {"supercell_vectors_Å": [[0.0, 0.0, -11.223], [0.0, -11.467, 0.0], [-11.522, 0.0, 0.0]], "the_16_nearest_atoms_from_the_guest_by_charge_Å": {"+1": [["Sb", -2.08, 1.27, 1.56], ["Sb", 2.11, 1.27, 1.56], ["Sb", 0.05, 1.88, -2.68], ["Sb", -1.91, -2.59, -1.07], ["S", 0.02, -1.9, -2.81], ["Sb", 1.95, -2.59, -1.06], ["S", -1.88, -0.84, 2.86], ["S", 1.92, -0.85, 2.85], ["S", -1.86, 2.94, -1.37], ["S", 0.03, -3.7, 0.71], ["S", 1.96, 2.95, -1.37], ["S", -3.82, 0.14, 0.08], ["S", 3.85, 0.14, 0.09], ["S", 0.03, 2.1, 3.64], ["Sb", 0.03, -0.18, 4.66], ["Sb", -3.78, 1.81, -2.51]], "-1": [["Sb", 2.11, 1.16, 1.21], ["Sb", -1.9, -2.54, -1.08], ["Sb", 2.0, -2.47, -1.06], ["Sb", 0.1, 1.88, -2.78], ["Sb", -2.54, 1.99, 0.92], ["S", 0.0, -1.89, -2.83], ["S", 1.94, -0.85, 2.78], ["S", -1.94, -0.8, 2.83], ["S", -0.01, -3.63, 0.71], ["S", 3.76, 0.03, -0.11], ["S", 1.95, 2.95, -1.33], ["S", -3.86, 0.07, -0.07], ["S", -2.01, 3.01, -1.39], ["S", 0.02, 2.14, 3.65], ["Sb", -0.09, -0.21, 4.41], ["Sb", 3.79, 1.81, -2.67]]}}}, "notes": {"on all the methods": ["Charges from +1 to −1 were calculated, in a supercell of 60 atoms whose images lie 11.2 Å apart. There, at one mean-value k-point, away from Γ, VASP relaxed 64 defect structures with PBEsol, and then, with r²SCAN+rVV10, the best at each charge that the defect held. A relaxation stops, often at its first step in the second functional, once it is predicted to gain under 4 meV more in the first or 8 meV in the second (16 after its first step), and that gain is counted. One that runs out of steps may have up to 50 meV left. The size correction (after Kumagai and Oba) uses a static permittivity of 11 to 126 by axis. Of the structures in PBEsol, 28 began from random distortions on the reported site, at charges of +1, 0 and −1, and five of these came to no usable end. Where PBEsol left other forms near the best there, the lowest few were relaxed in r²SCAN+rVV10 too. Last, one in PBEsol began from the best structure of a nearby charge. That stage found no clearly lower state that is counted. Each of three sites of S had its own search through the charges. The numbers here are for the site S3, on which the defect costs least in r²SCAN+rVV10, to within 0.05 eV, at a charge of −1.", "The levels on the other sites are only for information, and are from r²SCAN+rVV10's energies in the first supercell, counted from HSE06's valence-band top. On S2 it costs 0.01 eV less in mid-gap, and has (+1/−1) at 1.48 eV. On S1 it costs 0.31 eV more in mid-gap, and has (+1/0) at 1.46 eV; (0/−1) at 1.52 eV.", "Only the nearest neighbours are listed, so longer bonds may be left out.", "An element's sites are numbered in the order in which the structure lists them.", "Every value leaves out spin–orbit coupling, which in r²SCAN+rVV10 narrows the host's gap by 0.06 eV (4%).", "The host was relaxed with its symmetry kept. On a coarser k-mesh that both codes took, VASP's gap with the supercell's PAW files differs from our DFT code's in HSE06 by −0.042 eV (−2.3%), and in DD-RSH-CAM by −0.082 eV (−4.5%). The conduction-band bottom is set by our DFT code's gap, so depths below it from VASP's cells would change by as much against VASP's own.", "DD-RSH-CAM's share of exact exchange comes from the electronic permittivity in r²SCAN, and wasn't made self-consistent. Fitted to the screening in the random-phase approximation on r²SCAN's bands, its inverse range is 1.24 Å⁻¹.", "The search can still miss a lower structure. In 91 settled defects of a random sample, twelve further random starting structures at each charge that they held lowered the least energy at some Fermi level by over 0.1 eV in 11, in r²SCAN's first supercell. The median of those falls was 0.4 eV (17% of the gap), and the largest 1.9 eV. Counting unstable charges too, 27 of 424 states fell by over 0.1 eV. This record's values include no such further random structures.", "To scale any error here, 0.1 eV is 5.5% of this crystal's gap in HSE06. The tests and other runs of ours that the methods' notes cite mostly used earlier builds of the programs."], "on r²SCAN+rVV10": ["Aligned by the mean electrostatic potential, HSE06's valence-band top lies 0.23 eV below r²SCAN+rVV10's, and its conduction-band bottom 0.15 eV above r²SCAN+rVV10's, whose gap is 1.45 eV with the supercell's settings. Unless it is said below, a deep level stays put while those edges move, so its depth changes by that edge's shift.", "With r²SCAN+rVV10, VASP also relaxed the states that are stable or nearly so in a larger supercell, of 120 atoms whose images lie 16.0 Å apart, and corrected them likewise. That changed their energies by −0.05 eV at +1, −0.06 eV at 0 and −0.11 eV at −1. In that cell they and the perfect crystal were last relaxed with four k-points in place of one, which by itself changed their energies by up to 0.01 eV, except that a state with a trapped or a widely spread carrier kept one, and takes that change from a state without it. The results include those changes, while the structures are the first cell's. Any other charge takes the change of the nearest one that was repeated. Counting from the valence-band top, the first cell alone gave (+1/−1) at 1.47 eV.", "The level (+1/−1) takes more than one electron at once (negative U), and there the charge 0 lies 0.38 eV higher by a hydrogen-like estimate.", "At a charge of +1, it has 5 Sb at 2.89 to 3.41 Å and 2 S at 3.39 to 3.52 Å, where S had 5 Sb at 2.54 to 3.42 Å and 2 S at 3.44 to 3.51 Å. At a charge of −1, it has 1 Sb at 2.70 Å, where S had 2 Sb at 2.54 Å (of which 1 Sb is now 3.36 Å away), and one Sb atom has moved 1.1 Å away from the defect's site.", "Br₂ is taken as no richer than at 1000 K and 1 bar, and all else is at 0 K. With the Fermi level less than 0.70 eV above the valence-band top its energy is below zero, so it would form until it had pushed the Fermi level back.", "The chemical potentials rest on energies at 0 K in r²SCAN+rVV10, by our DFT code, of the elements, the host and any competing phases, each relaxed within its symmetry and searched for lower magnetic states in small cells. Those phases were picked from lists of known and predicted crystals by earlier calculations and learned potentials' estimates, so one may have been missed. Unmeasured cells that seem to be only the host with a little of the guest weren't counted."], "on HSE06": ["Our DFT code then relaxed the perfect cell and three of the defect's structures in HSE06, on the same lattice but without dispersion forces. The perfect cell's atoms moved by up to 0.03 Å, which gained 0.14 eV, and the defect's structures were given the same moves beforehand. The valence-band top and the gap of 1.84 eV are HSE06's by our DFT code for the crystal's own cell, whose atoms were relaxed likewise, but on a k-mesh and with its symmetry kept. That widened the gap by 0.01 eV.", "At each structure's end our DFT code searched for a lower electronic state, with the net spin free. The atoms were held in that search, so it can miss a state that is lower only once they have moved. For the states that count it found none more than 0.03 eV lower.", "With r²SCAN+rVV10, VASP also relaxed the states that are stable or nearly so in a larger supercell, of 120 atoms whose images lie 16.0 Å apart, and corrected them likewise. That changed their energies by −0.05 eV at +1, −0.06 eV at 0 and −0.11 eV at −1. In that cell they and the perfect crystal were last relaxed with four k-points in place of one, which by itself changed their energies by up to 0.01 eV, except that a state with a trapped or a widely spread carrier kept one, and takes that change from a state without it. HSE06 wasn't run in that cell, and its energies at those charges are given the same changes. Any other charge takes the change of the nearest one that was repeated.", "As the Fermi level rises through the gap, the defect's charge goes from +1 to −1. (+1/−1) lies 1.48 eV above the valence-band top and 0.36 eV below the conduction-band bottom. It takes more than one electron at once (negative U), and there the charge 0 lies 0.36 eV higher by a hydrogen-like estimate.", "Counting from the valence-band top, the study from r²SCAN+rVV10's energies, in HSE06's gap of 1.83 eV on r²SCAN's structure, has (+1/−1) at 1.44 eV.", "At a charge of +1, it has 5 Sb at 2.89 to 3.41 Å and 2 S at 3.39 to 3.53 Å, where S had 5 Sb at 2.53 to 3.45 Å and 2 S at 3.45 to 3.51 Å. At a charge of −1, it has 1 Sb at 2.67 Å, where S had 2 Sb at 2.53 Å (of which 1 Sb is now 3.37 Å away), and 2 Sb atoms have moved 0.8 to 1.1 Å off their sites.", "The defect's own relaxation in HSE06 gained 0.01 eV at +1, 0.03 eV at 0 and 0.05 eV at −1."], "on DD-RSH-CAM": ["Our DFT code then relaxed the perfect cell and three of the defect's structures in DD-RSH-CAM, on the same lattice but without dispersion forces. The perfect cell's atoms moved by up to 0.03 Å, which gained 0.10 eV, and the defect's structures were given the same moves beforehand. The valence-band top and the gap of 1.81 eV are DD-RSH-CAM's by our DFT code for the crystal's own cell, whose atoms were relaxed likewise, but on a k-mesh and with its symmetry kept. That widened the gap by 0.01 eV. DD-RSH-CAM's share of exact exchange falls from 100% at short range to 9% at long range, which is the inverse of the crystal's electronic permittivity, and is half way between at 0.4 Å.", "At each structure's end our DFT code searched for a lower electronic state, with the net spin free. The atoms were held in that search, so it can miss a state that is lower only once they have moved. For the states that count it found none more than 0.03 eV lower.", "With r²SCAN+rVV10, VASP also relaxed the states that are stable or nearly so in a larger supercell, of 120 atoms whose images lie 16.0 Å apart, and corrected them likewise. That changed their energies by −0.05 eV at +1, −0.06 eV at 0 and −0.11 eV at −1. In that cell they and the perfect crystal were last relaxed with four k-points in place of one, which by itself changed their energies by up to 0.01 eV, except that a state with a trapped or a widely spread carrier kept one, and takes that change from a state without it. DD-RSH-CAM wasn't run in that cell, and its energies at those charges are given the same changes. Any other charge takes the change of the nearest one that was repeated.", "As the Fermi level rises through the gap, the defect's charge goes from +1 to −1. (+1/−1) lies 1.47 eV above the valence-band top and 0.34 eV below the conduction-band bottom. It takes more than one electron at once (negative U), and there the charge 0 lies 0.34 eV higher by a hydrogen-like estimate.", "Counting from the valence-band top, the study from r²SCAN+rVV10's energies, in HSE06's gap of 1.8 eV, has (+1/−1) at 1.44 eV. That puts (+1/−1) 0.39 eV below HSE06's conduction-band bottom.", "At a charge of +1, it has 5 Sb at 2.89 to 3.41 Å and 1 S at 3.40 Å, where S had 5 Sb at 2.53 to 3.44 Å and 1 S at 3.45 Å. At a charge of −1, it has 1 Sb at 2.67 Å, where S had 2 Sb at 2.53 Å (of which 1 Sb is now 3.36 Å away), and 2 Sb atoms have moved 0.8 to 1.1 Å off their sites.", "The defect's own relaxation in DD-RSH-CAM gained 0.01 eV at +1, 0.02 eV at 0 and 0.04 eV at −1."]}, "run_times": ["HSE06 single point, with a search for lower states, in our DFT code (60 atoms): 132 s on 8 vCPUs (AMD EPYC).", "HSE06 relaxation, with a search for lower states, in our DFT code (60 atoms): 11 s on one H100.", "HSE06 band edges of the host in our DFT code, 2 runs (20 atoms): 21 to 49 s each on 16 vCPUs (AMD EPYC, Intel Xeon).", "HSE06 relaxation of the host's own cell in our DFT code (20 atoms): 162 s on 8 vCPUs (Intel Xeon).", "HSE06 relaxation, with a search for lower states, in our DFT code, 3 runs (60 atoms): 307 to 1,500 s each on 8 vCPUs (Intel Xeon).", "DD-RSH-CAM single point, with a search for lower states, in our DFT code (60 atoms): 189 s on 8 vCPUs (AMD EPYC).", "DD-RSH-CAM relaxation, with a search for lower states, in our DFT code, 4 runs (60 atoms): 157 to 593 s each on 8 vCPUs (AMD EPYC).", "DD-RSH-CAM band edges of the host in our DFT code, 2 runs (20 atoms): 25 to 55 s each on 16 vCPUs (AMD EPYC, Intel Xeon).", "DD-RSH-CAM relaxation of the host's own cell in our DFT code (20 atoms): 129 s on 8 vCPUs (AMD EPYC).", "HSE06 single point of a reference in our DFT code, 2 runs (4 to 32 atoms): 9 to 44 s each on 8 vCPUs (AMD EPYC).", "r²SCAN+rVV10 single point, with a search for lower states, in our DFT code, 3 runs (60 atoms): 41 to 120 s each on 8 vCPUs (AMD EPYC, Intel Xeon).", "r²SCAN+rVV10 single point of a reference in our DFT code, 2 runs (4 to 32 atoms): 5 to 7 s each on 8 vCPUs (AMD EPYC, Intel Xeon)."]}